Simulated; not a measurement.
{"property": "capture of carriers at a defect's level", "host": "Hf₀.₅Zr₀.₅O₂ in hafnia's polar orthorhombic form, with Hf and Zr in alternate (001) planes", "formula": "HfZrO4", "space_group": "Pc", "defect": "Si on a site of Hf next to an interstitial O", "symbol": "Si_Hf–O_i", "level": "(+2/+1)", "method": "Every value is calculated by DFT, and not measured, in our plane-wave PAW DFT code. Each is under its method's name: the screened hybrid HSE06; DD-r²SCAN, which is r²SCAN with a share of 1/ε∞ = 0.205 of unscreened exact exchange; the middle-range hybrid HISS; or plain r²SCAN, whose gap is too narrow. The cell has 144 sites, on r²SCAN's lattice, with one mean-value k-point and smooth cutoffs centred on 510 eV (HSE06 and HISS) and 540 eV (DD-r²SCAN and r²SCAN). Each charge's start came from a search of many sites, shapes and spins in r²SCAN and HSE06, on an earlier build. HSE06 relaxed those starts. To find two states that a downhill path joins, one charge's structure is then given the other charge and relaxed. Each method relaxed both states at those spins, and followed each along the line through the minima, with closed shells kept unpolarised. Lower electronic states were searched for at both minima's structures, and not at the other points. The points take a looser SCF tolerance than the default, which moved a test's energy by under 0.2 meV. Where the carrier leaves its orbital on the defect, the difference of the two curves is extended as a straight line. Levels have Kumagai and Oba's correction (Phys. Rev. B 89, 195205), and count from that method's own band edges. The ions beyond the cell are added, as a second vibration that a point charge displaces, to the relaxation energies, Huang–Rhys factors, light, barriers and cross-sections. Cross-sections follow Alkauskas, Yan and Van de Walle (Phys. Rev. B 90, 075202), on each method's anharmonic curves. All take HSE06's electron–phonon coupling with the bands within 26 meV of the edge, uncorrected for the cell's charge, and a point charge's Sommerfeld factor at HSE06's harmonic mean mass. That analysis is by our own code. There is no spin–orbit coupling, dispersion term, vibrational entropy or narrowing of the gap by vibrations.", "lab_check": {"result": "This kind missed most of the marks that were set before it was compared with measurements. Only its levels passed. The figures are HSE06's, mostly for Si, Ge and GaN, and no gate oxide or silicon nitride was checked.", "levels": "Passed in HSE06 and DD-r²SCAN, and missed in the other two. 55 of 57 were found, and missed by 0.13 eV on average (10% of the gap), and by up to 0.67. DD-r²SCAN's missed by 0.13, HISS's by 0.18 and r²SCAN's by 0.28. Differences within a host missed by 0.14 eV, which is 90% of their mean size, though those over 0.2 eV had the right sign in 93% of pairs. The only three in oxides (Ga₂O₃ and ZnO) were all about 0.4 eV too shallow (34 to 71% of their depth). HSE06's gaps of GaN and AlN are 8% too narrow, and the other hybrids' 5 to 16% too wide. Oxides' gaps may be further off.", "relaxation_energies": "Missed. 20 were too large by 0.17 eV on average (53% of the measured mean), as an offset and not a factor, and the other hybrids' were larger still. In GaN about 0.07 eV of that comes from how the measured ones are defined. Changes within a host were good to 28%, and those over 0.1 eV had the right sign in 96% of pairs. Ten phonon energies were 37% too low, largely as they leave out the ions beyond the cell.", "light": "Missed. All 16 energies were too low, by 0.45 eV on average (17%; DD-r²SCAN's missed by 12% and HISS's by 11%) and by up to 1.3 in ZnO, though changes over 0.2 eV within a host all had the right sign. Ten widths in GaN were within 11% on average, but their order was unreliable.", "cross_sections": "Missed badly. 30 of 44 got a value. The 16 that release under three times their relaxation energy were off by a median factor of 10, and by up to 10⁵. The other 14 were off by a median factor of about 6,000, and by up to 10¹⁰ or more, nearly all too low, as were all 7 at attractive centres.", "barriers": "Missed. The cross-sections' own had a value for only 11, which missed by 0.02 eV on average, or as much as their size. Of the 16 classical barriers on the curves, 8 were under 0.1 eV, and the rest were 0.12 to 2.3 eV. So a high barrier or a small cross-section here doesn't show that the real capture is slow."}, "known_error": "A random sample, of 69 levels of 25 defects, was repeated in HSE06 in a cell about twice as large, at one k-point. In gaps over 2 eV the levels moved by 0.3% of the gap on average, the relaxation energies by 1.5% of their mean and the barriers by 5% of theirs. In narrower gaps those were 1.3%, 7% and 27%, the last mostly in a few cases. Cross-sections typically moved under twofold, but at worst by over 10⁵ (in Ge). By the later, fuller set of those repeats, about one in nine distances between the minima, and one in seven Huang–Rhys factors, moved by 10% or more. Searching 26 crossings in all coordinates changed their barriers by about 20% of their mean, and lowered 5 by over 0.1 eV. In a small cell, VASP's HSE06 repeated 172 sums of the two relaxation energies to 0.3% of their mean in the wider gaps, and to 0.5% in the narrower. In one more it ended in another electronic state, and was 55% higher. A barrier that rests on an extended curve is rough. Searching 61 defects again, with three times the random moves, found a lower state at 7 of their 183 stable charges (4%).", "definitions": "Q is the mass-weighted distance along the straight line from the higher charge's minimum (x = 0) to the lower's (x = 1). A charge's relaxation energy is its energy at the other's structure above its own minimum. Its phonon energy is from the cell's curvature along Q about that minimum, and its Huang–Rhys factor counts the phonons in its relaxation. A barrier on the curves is the least classical energy at which the two states meet, with the carrier at its band's edge. Tunnelling or a crossing off the line can make a real activation energy far lower, and a repulsive centre's field adds to it. Marcus's is (released − λ)²/4λ, for the mean relaxation energy λ, where the two are within twofold. A capture is inverted if it releases more than the final charge's relaxation energy. Light's energies are vertical ones, between the level and that band's edge. They're given where they lie in the gap and both charges keep the carrier on the defect, and don't show that it glows. A width is at half height, for a Gaussian. It takes one vibration along the line for all those in the cell, and so is narrower than they would give wherever soft and stiff ones both take part. A cross-section is for direct capture by many phonons alone, into one final structure, and is the coefficient over √(3kT/m), with the density-of-states mass. It leaves out capture through excited or hydrogen-like states, other vibrations, Auger capture and light, so a real one can be far larger. The carrier is taken to be in its band, though many oxides trap holes by themselves. A host's atom between the sites, with an empty site beside it, has sometimes just swung aside by about 1 Å, with its bonds whole. A small v is a vacancy.", "notes_with_values_in_HSE06_unless_they_name_another_method": ["In this host HSE06 traps a hole with no defect, about 0.35 eV from its band's edge. So a defect binds one only by as much as its level is deeper than that.", "Some of these results are doubtful; see the notes after them."], "band_gap_eV": {"HSE06": 5.62, "DD-r²SCAN": 6.33, "HISS": 6.49, "r²SCAN": 4.47}, "level_above_valence_band_eV": {"HSE06": 1.96, "DD-r²SCAN": 2.13, "HISS": 2.59, "r²SCAN": 0.9}, "distance_between_the_minima_u½Å": {"HSE06": 3.78, "DD-r²SCAN": 3.75, "HISS": 3.74, "r²SCAN": 3.92}, "longest_move_of_an_atom_Å": {"HSE06": 0.42, "DD-r²SCAN": 0.42, "HISS": 0.41, "r²SCAN": 0.46}, "part_of_each_relaxation_energy_from_ions_beyond_the_cell_eV": 0.29, "states": [{"charge": 2, "net_spin_μB": 0, "structure_in_HSE06": "One O lies between the sites, with 1 O at 1.43 Å, 1 Si at 1.74 Å and 1 Zr at 2.45 Å. One Si lies 0.63 Å from a 7-fold site of Hf, with 4 O at 1.63 to 1.74 Å. One O lies between the sites, with 1 O at 1.44 Å, 1 Hf at 2.06 Å and 1 Zr at 2.21 Å. A 4-fold site of O is empty, 1.40 Å from the O, 2.76 Å from the Si and 1.22 Å from the O.", "relaxation_energy_eV": {"HSE06": 2.65, "DD-r²SCAN": 2.67, "HISS": 3.24, "r²SCAN": 1.7}, "phonon_energy_meV": {"HSE06": 63, "DD-r²SCAN": 63, "HISS": 68, "r²SCAN": 56}, "Huang_Rhys_factor": {"HSE06": 41.0, "DD-r²SCAN": 41.0, "HISS": 47.0, "r²SCAN": 29.0}}, {"charge": 1, "net_spin_μB": 1, "structure_in_HSE06": "One O lies between the sites, with 1 Si at 1.67 Å, 4 O at 2.06 to 2.60 Å and 2 Zr at 2.32 to 2.88 Å. One Si lies 0.45 Å from a 7-fold site of Hf, with 4 O at 1.65 to 1.68 Å. One O lies between the sites, with 1 O at 1.43 Å, 1 Hf at 2.04 Å and 1 Zr at 2.22 Å. A 4-fold site of O is empty, 1.07 Å from the O, 2.58 Å from the Si and 1.34 Å from the O. Of the host's other atoms, these have drawn together: Zr–O from 3.23 to 2.59 Å.", "relaxation_is_a_rough_one_from_an_extended_curve_in": "HSE06 and HISS", "relaxation_energy_eV": {"HSE06": 4.02, "DD-r²SCAN": 3.83, "HISS": 4.48, "r²SCAN": 3.31}, "phonon_energy_meV": {"HSE06": 37, "DD-r²SCAN": 38, "HISS": 40, "r²SCAN": 32}, "Huang_Rhys_factor": {"HSE06": 100.0, "DD-r²SCAN": 96.0, "HISS": 110.0, "r²SCAN": 97.0}}], "electron_capture": {"reaction": "Si_Hf–O_i(+2) + e⁻ → Si_Hf–O_i(+1)", "centre": "attractive", "energy_released_eV": {"HSE06": 3.66, "DD-r²SCAN": 4.2, "HISS": 3.91, "r²SCAN": 3.57}, "barrier_rests_on_an_extended_curve_in": "HSE06, DD-r²SCAN, HISS and r²SCAN", "barrier_on_the_curves_eV": {"HSE06": 0.01, "DD-r²SCAN": 0.0, "HISS": 0.02, "r²SCAN": "0.0 to 0.1, by where the extension begins"}, "Marcus's_barrier_eV": {"HSE06": 0.01, "DD-r²SCAN": 0.07, "HISS": 0.0, "r²SCAN": 0.11}, "emitted_light_eV": {"DD-r²SCAN": 0.37, "r²SCAN": 0.26}, "no_cross_section": "No usable electron–phonon coupling was obtained."}, "hole_capture": {"reaction": "Si_Hf–O_i(+1) + h⁺ → Si_Hf–O_i(+2)", "centre": "repulsive", "energy_released_eV": {"HSE06": 1.96, "DD-r²SCAN": 2.13, "HISS": 2.59, "r²SCAN": 0.9}, "barrier_on_the_curves_eV": {"DD-r²SCAN": 0.07, "HISS": 0.07}, "Marcus's_barrier_eV": {"HSE06": 0.14, "DD-r²SCAN": 0.1, "HISS": 0.1, "r²SCAN": 0.26}, "absorbed_light_that_frees_the_carrier_eV": {"DD-r²SCAN": 5.96, "r²SCAN": 4.21}, "no_cross_section": "No usable electron–phonon coupling was obtained."}, "agreement_between_methods": {"the_level_lies": {"in the gap's lower half": "HSE06, DD-r²SCAN, HISS and r²SCAN"}, "the_lower_barrier_on_the_curves_is": {"the electron's": "HSE06 and DD-r²SCAN", "neither, within 0.05 eV or both too high": "HISS"}, "the_electron's_capture_is": {"not inverted": "HSE06 and HISS", "inverted": "DD-r²SCAN and r²SCAN"}, "the_hole's_capture_is": {"not inverted": "HSE06, DD-r²SCAN, HISS and r²SCAN"}, "range_of_λ_among_the_hybrids_as_percent_of_its_mean": 17}, "atoms_in_HSE06": {"orbital_that_takes_the_carrier": "By Löwdin's projections at x = 0.5 and one k-point, which can make like atoms differ, it has 42% on O1 (mostly p) and 41% on O3 (mostly p), and 2% on the half of the atoms that is furthest from the defect.", "bonds_and_near_distances_that_change_most_Å_from_+2_to_+1": ["O3–O1 1.432 → 2.060", "Zr1–O1 3.359 → 2.884", "Zr4–O3 2.982 → 2.588", "O3–Hf2 2.180 → 2.048", "Zr2–O1 2.451 → 2.323", "Zr2–O11 2.170 → 2.292"], "columns": "atom | place at x = 0, in Å from the defect's middle | move to x = 1, in Å | moments at x = 0 and 1, in μB | Bader charges likewise", "nearest_atoms": ["O1 | 0.23 -0.80 0.05 | -0.21 0.29 -0.22 | 0.00 0.46 | -0.84 -1.22", "Si1 | -1.06 -1.29 1.10 | 0.08 0.09 -0.14 | 0.00 0.01 | 3.29 3.29", "O2 | 0.56 1.64 -0.58 | 0.07 0.11 -0.03 | 0.00 0.01 | -0.70 -0.69", "O3 | 0.92 -2.02 -0.24 | -0.02 -0.33 -0.22 | 0.00 0.44 | -0.74 -1.06", "O4 | 0.87 2.98 -0.16 | 0.05 0.09 0.02 | 0.00 0.01 | -0.76 -0.77", "O5 | -1.68 -2.46 0.14 | -0.02 0.04 -0.03 | 0.00 0.00 | -1.56 -1.55", "O6 | -0.27 -1.96 2.37 | 0.03 0.02 -0.12 | 0.00 0.00 | -1.55 -1.55", "O7 | -1.97 -0.08 1.75 | 0.00 0.01 -0.02 | 0.00 0.01 | -1.56 -1.55", "Hf1 | 2.00 1.36 0.86 | 0.00 0.01 0.00 | 0.00 0.00 | 2.76 2.76", "Zr1 | -1.21 1.52 -1.90 | 0.03 -0.03 0.04 | 0.00 0.00 | 2.75 2.75", "Zr2 | 1.61 -0.94 -1.97 | -0.08 -0.04 0.09 | 0.00 -0.01 | 2.73 2.75", "O8 | 0.47 0.46 -3.04 | -0.01 0.00 0.02 | 0.00 0.00 | -1.39 -1.39", "O9 | 0.62 0.56 2.16 | 0.01 -0.01 -0.02 | 0.00 0.00 | -1.34 -1.34", "O10 | -1.76 2.58 -0.12 | 0.03 -0.02 0.03 | 0.00 0.00 | -1.36 -1.36", "Zr3 | 1.53 4.17 -1.96 | 0.01 0.02 0.00 | 0.00 0.00 | 2.74 2.74", "Hf2 | 1.91 -3.70 0.73 | -0.02 0.00 -0.02 | 0.00 0.03 | 2.79 2.78", "Zr4 | -1.04 -3.58 -1.86 | 0.05 0.05 0.08 | 0.00 0.00 | 2.76 2.77", "O11 | 3.12 0.09 -3.13 | 0.00 0.01 0.02 | 0.00 0.00 | -1.38 -1.39"]}, "curves_in_HSE06": {"columns": "x | Q in u½Å | the cell's energy in eV above its own minimum, of Si_Hf–O_i(+2) | of Si_Hf–O_i(+1). Brackets mark a point that the curve leaves out, as one charge's electrons are changing their state there or before it, and a dash one that wasn't obtained.", "points": ["-0.49 | -1.85 | 2.656 | (6.032)", "-0.38 | -1.46 | 1.445 | (4.827)", "-0.27 | -1.03 | 0.630 | (4.014)", "-0.18 | -0.67 | 0.243 | (3.625)", "0.00 | 0.00 | 0.000 | (3.313)", "0.25 | 0.95 | 0.316 | 1.971", "0.50 | 1.89 | 0.999 | 0.771", "0.75 | 2.84 | 1.748 | 0.168", "1.00 | 3.78 | 2.364 | 0.000", "1.22 | 4.62 | 2.760 | 0.104", "1.54 | 5.84 | (3.178) | 0.539", "1.93 | 7.30 | (3.685) | 1.291", "2.50 | 9.46 | – | 2.930"]}, "host_crystal": {"primitive_cell_Å": ["0.0000 5.0511 0.0000", "-0.0077 0.0000 5.0781", "5.2654 0.0000 -0.0080"], "supercell_matrix": [[-2, 1, -1], [1, -2, -1], [-1, -2, 1]], "nearest_image_Å": 12.5, "means_over_directions_in_r²SCAN": {"optical_permittivity": 4.88, "static_permittivity": 23.6, "mean_longitudinal_optical_phonon_meV": 83}, "masses_of_one_band_and_valley_in_HSE06": {"electron": {"density_of_states": 1.8, "harmonic_mean": 1.8}, "hole": {"density_of_states": 2.5, "harmonic_mean": 1.7}}}, "notes_on_the_results": {"notes_with_values_in_HSE06_unless_they_name_another_method": ["At the other charge's structure Si_Hf–O_i(+2) has a lower electronic state than the one whose values are given: by 0.20 eV in HSE06 (net spin 0 μB), 0.36 eV in DD-r²SCAN (net spin 2 μB), 0.47 eV in HISS (net spin 0 μB) and 0.23 eV in r²SCAN (net spin 2 μB).", "This Si_Hf–O_i(+1) lies 0.66 eV above the lowest that was found at that charge, and so is metastable. The level between the two charges' lowest states is at 1.30 eV from the valence band's edge.", "Si_Hf–O_i(+1) is never the lowest charge (a negative U), by at least 0.03 eV: +2 and 0 are equal at 1.27 eV from the valence band's edge.", "In DD-r²SCAN and r²SCAN the carrier changes its orbital on the defect between the minima. The curves keep to one orbital, so barriers beyond that change are less sure.", "In r²SCAN the relaxation energy of Si_Hf–O_i(+2) is from a calculated point that the curves leave out, where the carrier has partly spread. The extended curve passes above it, at 1.94 eV, since the spreading lowers that point and the extension can overshoot."]}, "run_times": ["HSE06 relaxation and search for lower electronic states in our DFT code, 4 runs (145 atoms): 31 to 45 s each on one H100.", "HSE06 in our DFT code: both charges' relaxations, the points of both curves, and the searches for lower electronic states (145 atoms): 258 s on one H100.", "HSE06 relaxation of the perfect supercell, and band edges in the primitive cell, in our DFT code (144 atoms): 24 s on one H200.", "HSE06 electron–phonon couplings with the band edges in our DFT code (145 atoms): 63 s on one H100.", "DD-r²SCAN in our DFT code: both charges' relaxations, the points of both curves, and the searches for lower electronic states (145 atoms): 358 s on one H100.", "DD-r²SCAN relaxation of the perfect supercell, and band edges in the primitive cell, in our DFT code (144 atoms): 24 s on one H200.", "HISS in our DFT code: both charges' relaxations, the points of both curves, and the searches for lower electronic states (145 atoms): 339 s on one H100.", "HISS relaxation of the perfect supercell, and band edges in the primitive cell, in our DFT code (144 atoms): 34 s on one H200.", "r²SCAN in our DFT code: both charges' relaxations, the points of both curves, and the searches for lower electronic states (145 atoms): 1,336 s on 32 vCPUs (AMD EPYC 9755).", "r²SCAN relaxation of the perfect supercell, and band edges in the primitive cell, in our DFT code (144 atoms): 17 s on 32 vCPUs (AMD EPYC)."]}